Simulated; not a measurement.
{"formula": "TaSeO5", "space_group": "P1", "property": "Raman spectrum", "method": {"name": "harmonic modes at Γ, from force constants, Born charges and Raman tensors by perturbation theory in r²SCAN, with Placzek's formula for a powder's areas at 532 nm and 300 K, off resonance", "program": "The DFT code, with our own scripts for the modes, their symmetries and their areas", "known_error": "In our tests on 40 insulators, half of 110 measured Raman lines were met within 1.4%, and nine in ten within 7%; the line of largest area was the one that is measured strongest in 8 of 10 crystals (whose spectra we took from memory), and no efficiency was set against a measured one."}, "notes": ["Strongest means of largest area. Widths aren't calculated, and a narrow line may stand taller.", "Only a few kinds of bond are examined in naming a mode's motion, so it may also stretch others.", "Polar modes are given at their transverse frequencies, with only the Raman area that is scattered within about 15 cm⁻¹ of those. Their longitudinal and oblique waves scatter at other frequencies, and are left out of the lines, the total and the shares.", "Stability away from Γ wasn't calculated.", "The values leave out spin–orbit coupling.", "The remaining notes are on the crystal's structure and ground state.", "In a wide-gap oxide of Ti, V, Nb, Ta, Mo or W, the gap in r²SCAN is typically 0 to 15% below the measured edge of absorption, by our tests."], "caution": "Some of these results are doubtful; see the notes after them.", "values": {"lines_allowed_by_symmetry": 39, "strongest_line_cm-1": 905, "strongest_line_percent_of_area": 14, "strongest_line_efficiency_1e-9_per_cm_per_sr": 110, "total_efficiency_1e-9_per_cm_per_sr": 820, "lines": [{"frequency_cm-1": 59, "symmetry": "A", "area_percent_of_strongest": 12, "kinetic_energy_and_motion": "Ta 47%, O 29%, Se 24%"}, {"frequency_cm-1": 82, "symmetry": "A", "area_percent_of_strongest": 21, "kinetic_energy_and_motion": "O 50%, Se 35%, Ta 15%"}, {"frequency_cm-1": 95, "symmetry": "A", "area_percent_of_strongest": 9, "kinetic_energy_and_motion": "O 64%, Se 22%"}, {"frequency_cm-1": 99, "symmetry": "A", "area_percent_of_strongest": 23, "kinetic_energy_and_motion": "O 62%, Se 31%"}, {"frequency_cm-1": 105, "symmetry": "A", "area_percent_of_strongest": 9, "kinetic_energy_and_motion": "Se 37%, Ta 33%, O 30%"}, {"frequency_cm-1": 131, "symmetry": "A", "area_percent_of_strongest": 11, "kinetic_energy_and_motion": "O 52%, Ta 35%"}, {"frequency_cm-1": 142, "symmetry": "A", "area_percent_of_strongest": 18, "kinetic_energy_and_motion": "O 74%"}, {"frequency_cm-1": 146, "symmetry": "A", "area_percent_of_strongest": 11, "kinetic_energy_and_motion": "O 55%, Ta 32%"}, {"frequency_cm-1": 174, "symmetry": "A", "area_percent_of_strongest": 9, "kinetic_energy_and_motion": "O 51%, Se 35%"}, {"frequency_cm-1": 184, "symmetry": "A", "area_percent_of_strongest": 15, "kinetic_energy_and_motion": "O 50%, Ta 35%, Se 15%"}, {"frequency_cm-1": 187, "symmetry": "A", "area_percent_of_strongest": 9, "kinetic_energy_and_motion": "O 84%"}, {"frequency_cm-1": 199, "symmetry": "A", "area_percent_of_strongest": 18, "kinetic_energy_and_motion": "O 60%, Ta 30%"}, {"frequency_cm-1": 205, "symmetry": "A", "area_percent_of_strongest": 11, "kinetic_energy_and_motion": "O 81%"}, {"frequency_cm-1": 213, "symmetry": "A", "area_percent_of_strongest": 7, "kinetic_energy_and_motion": "O 81%"}, {"frequency_cm-1": 257, "symmetry": "A", "area_percent_of_strongest": 5, "kinetic_energy_and_motion": "O 86%"}, {"frequency_cm-1": 264, "symmetry": "A", "area_percent_of_strongest": 5, "kinetic_energy_and_motion": "O 85%"}, {"frequency_cm-1": 284, "symmetry": "A", "area_percent_of_strongest": 5, "kinetic_energy_and_motion": "O 86%"}, {"frequency_cm-1": 305, "symmetry": "A", "area_percent_of_strongest": 12, "kinetic_energy_and_motion": "O 73%, Ta 18%"}, {"frequency_cm-1": 316, "symmetry": "A", "area_percent_of_strongest": 9, "kinetic_energy_and_motion": "O 85%"}, {"frequency_cm-1": 322, "symmetry": "A", "area_percent_of_strongest": 13, "kinetic_energy_and_motion": "O 75%, Ta 20%"}, {"frequency_cm-1": 343, "symmetry": "A", "area_percent_of_strongest": 20, "kinetic_energy_and_motion": "O 88%"}, {"frequency_cm-1": 365, "symmetry": "A", "area_percent_of_strongest": 22, "kinetic_energy_and_motion": "O 91%"}, {"frequency_cm-1": 387, "symmetry": "A", "area_percent_of_strongest": 10, "kinetic_energy_and_motion": "O 70%, Ta 16%"}, {"frequency_cm-1": 392, "symmetry": "A", "area_percent_of_strongest": 5, "kinetic_energy_and_motion": "O 72%, Se 20%"}, {"frequency_cm-1": 432, "symmetry": "A", "area_percent_of_strongest": 8, "kinetic_energy_and_motion": "O 76%"}, {"frequency_cm-1": 442, "symmetry": "A", "area_percent_of_strongest": 11, "kinetic_energy_and_motion": "O 76%, Se 22%"}, {"frequency_cm-1": 461, "symmetry": "A", "area_percent_of_strongest": 4, "kinetic_energy_and_motion": "O 79%, Se 16%"}, {"frequency_cm-1": 470, "symmetry": "A", "area_percent_of_strongest": 7, "kinetic_energy_and_motion": "O 80%, Se 16%"}, {"frequency_cm-1": 517, "symmetry": "A", "area_percent_of_strongest": 66, "kinetic_energy_and_motion": "O 79%, Se 19%"}, {"frequency_cm-1": 571, "symmetry": "A", "area_percent_of_strongest": 5, "kinetic_energy_and_motion": "O 96%"}, {"frequency_cm-1": 654, "symmetry": "A", "area_percent_of_strongest": 22, "kinetic_energy_and_motion": "O 90%; stretches Se–O"}, {"frequency_cm-1": 738, "symmetry": "A", "area_percent_of_strongest": 18, "kinetic_energy_and_motion": "O 89%; stretches Se–O"}, {"frequency_cm-1": 790, "symmetry": "A", "area_percent_of_strongest": 47, "kinetic_energy_and_motion": "O 87%; stretches Se–O"}, {"frequency_cm-1": 817, "symmetry": "A", "area_percent_of_strongest": 24, "kinetic_energy_and_motion": "O 85%, Se 15%; stretches Se–O"}, {"frequency_cm-1": 889, "symmetry": "A", "area_percent_of_strongest": 76, "kinetic_energy_and_motion": "O 96%; stretches Se–O"}, {"frequency_cm-1": 905, "symmetry": "A", "area_percent_of_strongest": 100, "kinetic_energy_and_motion": "O 92%"}, {"frequency_cm-1": 943, "symmetry": "A", "area_percent_of_strongest": 25, "kinetic_energy_and_motion": "O 90%; stretches Se–O"}, {"frequency_cm-1": 975, "symmetry": "A", "area_percent_of_strongest": 28, "kinetic_energy_and_motion": "O 86%; stretches Se–O"}, {"frequency_cm-1": 999, "symmetry": "A", "area_percent_of_strongest": 8, "kinetic_energy_and_motion": "O 96%"}], "optical_modes_by_where_symmetry_allows_them": {"Raman and infrared": "39A"}, "mean_electronic_permittivity": 3.53}, "structure": {"cell": {"a": 5.283, "b": 6.853, "c": 7.199, "alpha": 104.32, "beta": 111.78, "gamma": 104.52}, "sites": [["Ta", "1a", 0, 0, 0], ["Ta", "1a", 0.4033, 0.5065, 0.5097], ["Se", "1a", 0.4036, 0.1203, 0.7352], ["Se", "1a", 0.5758, 0.8408, 0.2468], ["O", "1a", 0.1109, 0.5727, 0.5155], ["O", "1a", 0.2239, 0.1607, 0.8874], ["O", "1a", 0.229, 0.2152, 0.2868], ["O", "1a", 0.272, 0.833, 0.0527], ["O", "1a", 0.5104, 0.3721, 0.7348], ["O", "1a", 0.4649, 0.6073, 0.276], ["O", "1a", 0.7304, 0.053, 0.4652], ["O", "1a", 0.7217, 0.1501, 0.9455], ["O", "1a", 0.7427, 0.7656, 0.7288], ["O", "1a", 0.789, 0.8129, 0.1313]], "relaxed_in": "r²SCAN", "starting_structure": "a calculated one from the Alexandria database"}, "ground_state": {"method": "r²SCAN", "program": "dft", "energy_above_hull_meV_per_atom": 88, "magnetic_order": "none"}, "notes_on_the_results": {"notes": ["The line at 889 cm⁻¹ is 76% as strong as the strongest, so the calculation's error could make them change places.", "In the vibration at 905 cm⁻¹, with the largest move of an atom taken as 0.1 Å, the first-order changes of length include −0.01 to +0.09 Å for Se–O (1.60 to 1.72 Å long, and changing most at 1.68) and −0.08 to +0.11 Å for Ta–O (1.73 to 2.07 Å long, and changing most at 1.73).", "For the three strongest lines, the sites with at least 15% of the kinetic energy are: O1 (34%) and O5 (24%) in the A line at 905 cm⁻¹; O6 (35%), O10 (26%) and O4 (15%) in the A line at 889 cm⁻¹; O5 (22%), Se1 (18%) and O8 (17%) in the A line at 517 cm⁻¹. An element's sites are numbered in the structure's order."]}, "run_times": {"this_property": ["r²SCAN DFPT Γ-point phonons, permittivity and Born charges with their ground state (14 atoms, 48 k-points, further k-points of its own for the field's response): 2.9 min on 4 vCPUs (Intel Xeon Platinum 8488C).", "r²SCAN DFPT Raman tensors and χ⁽²⁾ with their ground state (14 atoms, 3×3×3 k-mesh, 36-point k-mesh for the density and further k-points of its own for the field's response): 3.5 min on 16 vCPUs (Intel Xeon).", "Together these used 67 vCPU-minutes."]}}